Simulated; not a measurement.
{"film": "amorphous Ga–Zn oxide (Ga:Zn = 5:1)", "defect": "one added F", "series": "Added F atoms in amorphous Ga–Zn oxide (Ga:Zn = 5:1), from site to site", "method": "Plane-wave PAW DFT in our DFT code, at the one k-point (¼, ¼, ¼) and at the film's own fixed lattice. r²SCAN found the structures, with the middle of a smooth cutoff at 330 eV in the searches and then at 540 eV. HSE06, DD-PBE0 and HISS are single points at those structures, at 510 eV. DD-PBE0 has 1/ε∞ = 0.309 of exact exchange, by the film's calculated ε∞, and HISS is a double range-separated hybrid. An even number of electrons was relaxed without spin, and then tested for a lower magnetic state in r²SCAN, but not in the hybrids. \"HSE06, relaxed\" is no single point, but has each structure converged again in HSE06. At each charge DFT relaxed starting structures about the site. Where a first round of those gave a form of the wanted sort, with an even number of electrons, a learned potential proposed more. The lowest form of that sort was taken, which needn't be the lowest in the cell. Where hops were searched, it then settled, step by step, into any lower minimum that it reaches with its charge kept, either over less than 0.2 eV or, if that minimum is no hop away, by a way no higher than its lowest hop. The film wasn't annealed about it. Only the ion F⁻ was searched, between the film's atoms or in the place of an O that it pushes out. The first starts lay within about 3.5 Å of the chosen O, and were followed wherever they relaxed to. A formation energy has the Fermi level at the same method's conduction edge, counts F from ½F₂ at rest, and has Kumagai and Oba's correction for a charge's images. The edges are from a 2×2×2 mesh through Γ. Electrons that spread over more than a quarter of the atoms are the band's, and give no value. Atoms' charges and spins, lengths and harmonic wavenumbers are r²SCAN's, the last with all but the defect's own atoms held. A free energy adds the ideal gases, those atoms' modes and an O₂'s spin states, less the chosen O's three modes for each O of the film that those atoms include or replace, and no other change in the film's vibrations or edges. To see whether the glass itself had relaxed, each of r²SCAN's forms was undone and relaxed, which can miss a gain. A form one hop away wasn't, and may include one. It's the end of a hop that was recorded, and others may end lower. In, Ga and Zn count as bonded to O, F or N within 2.65, 2.35 and 2.5 Å, and to Cl within 0.35 more. Two anions are bonded within 2.1 Å, or 2.3 with Cl. A metal's count of O leaves out an added O₂. Its bond to O is broken or made if it passes that length by 0.15 Å on both sides. Coordinates are in Å from the middle of the defect's anions, or from the O that has most of a lone hole, as are a form's distances to the chosen site and to other forms. The film's change leaves out any atom that is added or taken out, with its bonds.", "film's_making": "The film is modelled by 8 cubic, periodic and stoichiometric cells of 174 atoms, with no surface and no hydrogen of their own. A learned potential cooled each from a melt, at 10 K/ps from 1,900 to 700 K, at no pressure. r²SCAN relaxed the cells to zero pressure, though a cube keeps a shear stress of about 1 GPa, and aged them: it put a vacancy (neutral, and +2) or a proton at each O, or a hydride beside each metal atom, relaxed, undid that and relaxed again, and kept any form that was over 0.04 eV lower with no O–O or metal–metal bond. A wider search can still find lower ones. A sputtered or ALD film isn't made so, and its structure may differ.", "known_errors": "At 30 sites of ten such defects in three compositions, r²SCAN's search was repeated with up to twice the starts and other random shakes. Of their 55 forms, 51 kept their energy within 0.05 eV. The other four differed by 0.3 to 0.5 eV (20 to 35% of r²SCAN's mean gap), two each way, so a search can miss a lower form. In cells four times as large, relaxed again in r²SCAN at the lower cutoff and with no new search, 55 formation energies moved by 0.13 eV, and 39 levels by 0.12 (root mean squares; both about 9% of that gap). Those of charged added O, of two holes and of two trapped electrons moved by up to 0.5. At the same structures, 16 r²SCAN levels differed in VASP by 0.04 eV, and 47 formation energies by 0.08 (root mean squares; 3 and 6% of that gap).", "lab_check": "No energy or level of this defect in an amorphous film was compared with a measurement, so those and their trends with composition are unchecked. In crystals, the enthalpies of making ZnF₂ and GaF₃ from their metals' oxides and F₂, with O₂ given off, were compared with measured ones, at 298 K and with r²SCAN's harmonic modes. HSE06's were 2.5% off (0.05 eV for each F; a root mean square), within our bar of 0.2 eV, r²SCAN's and DD-PBE0's 3%, and HISS's 6%. HSE06's gap of amorphous InGaZnO₄ is 21% under measured ones, and DD-PBE0's and HISS's are 8 to 9% over.", "cell": {"atoms": "Ga60 Zn12 O102", "side_Å": 12.83, "film's_density_g/cm³": 5.2}, "site": "cell 5, site 133, an O that was chosen at random, apart from its cell's others", "cell's_gap_eV": {"r²SCAN": 2.24, "HSE06": 3.39, "DD-PBE0": 4.71, "HISS": 4.43, "HSE06, relaxed": 3.41}, "calculated_static_permittivity_in_the_correction": 11.0, "charges": [{"charge": "−1", "starting_structures": "45", "it_is": "a fluoride ion", "its_anions": [{"atom": "F", "its_metals_(and_how_many_O_each_has)": "Ga at 1.94 Å (4 O), Ga at 1.96 Å (4 O)", "Bader_charge_e": -0.81}], "from_the_chosen_site_Å": 3.3, "film's_change": {"furthest_move": "O by 0.73 Å", "move_over_0.5_Å": "2 O", "bonds_broken": "1 Ga–O and 2 Zn–O", "bonds_made": "1 Ga–O"}, "atoms_within_3.5_Å_xyz": "F 0.00 0.00 0.00; Ga 1.32 1.03 -0.99; Ga -1.08 -1.09 1.22; O 1.10 2.24 0.47; O -2.19 -1.36 -0.24; O 2.41 -0.43 -1.17; O 0.37 -2.11 1.69; O 0.05 1.07 -2.56; O -1.65 2.24 -0.54; Zn -2.69 0.47 -0.78; O -1.40 0.21 2.58; Ga -0.58 3.09 0.74; O 2.98 0.17 1.39; Zn 2.16 -1.53 2.11; Ga 2.34 1.80 1.87", "its_own_atoms'_wavenumbers_cm⁻¹": [473, 206, 194], "formation_energy_eV": {"r²SCAN": -3.47, "HSE06": -3.55, "DD-PBE0": -4.21, "HISS": -4.3, "HSE06, relaxed": -3.57}, "of_which_the_images'_correction_in_r²SCAN_eV": 0.11, "to_add_for_a_free_energy_eV": {"against": "1 bar of F₂", "100 °C": 0.32}}], "note_on_the_runs": "A run of rough relaxations has up to four, with the time of all and the steps of the longest.", "run_times": ["rough r²SCAN relaxations of a search, in our DFT code, 14 runs (174 to 175 atoms): 95 to 980 s each on 4 vCPUs (AMD EPYC, Intel Xeon).", "relaxations with a learned potential, and not DFT (175 atoms): 7 s on one shared H100.", "r²SCAN relaxation and single point, in our DFT code, 3 runs (174 to 175 atoms): 148 to 458 s each on 8 vCPUs (AMD EPYC, Intel Xeon).", "single points in HSE06, DD-PBE0, HISS, with the search for lower states, in our DFT code, 2 runs (174 to 175 atoms): 38 to 39 s each on one H100.", "HSE06 relaxation and single point, in our DFT code, 2 runs (174 to 175 atoms): 21 to 24 s each on one H100.", "r²SCAN force constants by finite differences, in our DFT code, 2 runs (174 to 175 atoms): 352 to 395 s each on 8 vCPUs (AMD EPYC 9755, Intel Xeon).", "the molecule F₂ in each method, with its modes, in our DFT code (2 atoms): 155 s on 8 vCPUs (AMD EPYC).", "single points in r²SCAN, HSE06, DD-PBE0, HISS, with the search for lower states, in our DFT code (174 atoms): 126 s on one H100.", "single points in HSE06, with the search for lower states, in our DFT code (174 atoms): 47 s on one H100."]}